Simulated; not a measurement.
{"formula": "InAlSb2", "space_group": "R3m", "property": "point defect", "of": {"defect": "interstitial Sb"}, "method": {"name": "HSE06 supercell at one k-point, with the atoms held where r²SCAN+rVV10 left them after a search in PBEsol, and corrected for its size", "program": "VASP 6.6.1, with our DFT code for the band gap and the permittivities, and pydefect 0.10.1 for the correction", "known_error": "This sort of defect wasn't checked systematically, but donors' levels deeper than 0.1 eV were 0.3 eV from measured ones on average, and anion vacancies' 0.5 eV."}, "notes": ["Charges from +1 to −3 were calculated, in a supercell of 48 atoms whose images lie 11.9 Å apart. There, at one mean-value k-point, away from Γ, VASP relaxed 17 defect structures with PBEsol, and then, with r²SCAN+rVV10, the best at each charge that the defect held. A relaxation stops, often at its first step in the second functional, once it is predicted to gain under 4 meV more in the first or 8 meV in the second, and that gain is counted. One that runs out of steps may have up to 50 meV left. The size correction (after Kumagai and Oba) uses a static permittivity of 13.6 to 13.7 by axis.", "Each charge's spin was chosen at a k-point that splits degenerate levels, and in PBEsol unless another came close there, so a higher one may be the true one. Only its likeliest places were calculated, so a lower one may have been missed. Only the nearest neighbours are listed, so longer bonds may be left out.", "The remaining notes are on the crystal's structure and ground state.", "Without spin–orbit coupling, a narrow gap in r²SCAN+rVV10 of a compound of Sb, Te, Hg or Tl can be too wide as well as too narrow.", "With spin–orbit coupling a gap in r²SCAN+rVV10 is usually too narrow, so it needn't be nearer the real one than the gap without."], "caution": "Some of these results are doubtful; see the notes after them.", "values": {"host_band_gap_eV": 1.16, "stable_charges": [1, 0, -1], "transition_levels": [{"charges": "+1/0", "above_valence_band_eV": 0.46, "below_conduction_band_eV": 0.7}, {"charges": "0/-1", "above_valence_band_eV": 0.64, "below_conduction_band_eV": 0.52}]}, "structure": {"cell": {"a": 4.48, "c": 21.959}, "sites": [["In", "3a", 0, 0, 0], ["Al", "3a", 0, 0, 0.4989], ["Sb", "3a", 0, 0, 0.1285], ["Sb", "3a", 0, 0, 0.6199]], "relaxed_in": "r²SCAN+rVV10", "starting_structure": "a calculated one from the Alexandria database"}, "ground_state": {"method": "r²SCAN+rVV10", "program": "our DFT code", "energy_above_hull_meV_per_atom": 15, "magnetic_order": "none"}, "notes_on_the_results": {"notes": ["VASP then ran HSE06 on four of the defect's structures and on the perfect cell, with the atoms held. Those are the states that were stable in r²SCAN or might become so, and the hybrid hasn't tested any other charge. The valence-band top is the perfect cell's highest level, moved by r²SCAN's step from its k-point to the true top, and the gap of 1.2 eV is HSE06's by our DFT code. These values leave out spin–orbit coupling, which narrows the ground state's gap by 0.22 eV.", "As the Fermi level rises through the gap, the defect's charge goes from +1 to 0, then −1. (+1/0) lies 0.46 eV above the valence-band top and 0.70 eV below the conduction-band bottom. (0/−1) lies 0.64 eV above the valence-band top and 0.52 eV below the conduction-band bottom.", "Counting from the valence-band top, the study from r²SCAN+rVV10's energies, in the same gap, has (+1/0) at 0.33 eV; (0/−1) at 0.56 eV.", "At a charge of −1, it has 2 Al at 2.58 to 2.72 Å, 1 Sb at 2.87 Å and 1 In at 2.91 Å, and one Sb atom has moved 1.5 Å away from it. At a charge of 0, with one unpaired electron and 64% of the atoms' spin on two Sb, it has 2 Al at 2.61 to 2.77 Å, 1 Sb at 2.80 Å and 1 In at 2.95 Å, and one Sb atom has moved 1.6 Å away from it. At a charge of +1, it has 1 Al at 2.55 Å and 2 Sb at 2.77 to 2.93 Å, and one Al atom has moved 1.0 Å away from it.", "The charge 0 is stable by only 0.09 eV, which is within this method's error, so it may not be stable at all.", "The remaining notes are on the crystal's structure and ground state.", "The crystal lies 15 meV per atom above another structure of this formula, one from Alexandria in space group I-42d."]}, "run_times": {"this_property": ["Our DFT code, r²SCAN single point, 2 runs (4 atoms): 4 s (108 k-points) and 7 s (338 k-points) on 4 vCPUs (AMD EPYC).", "Our DFT code, r²SCAN single point with band energies, 3 runs (4 atoms, 196 k-points): from 6 s (bands at 3 k-points) to 10 s (bands at 98 k-points) on 4 vCPUs (AMD EPYC), summing to 25 s.", "Our DFT code, HSE06 single point (4 atoms, 108 k-points): 15 s on 16 vCPUs (AMD EPYC).", "Our DFT code, r²SCAN DFPT Γ-point phonons, permittivity and Born charges with their ground state (4 atoms, 196 k-points, 9×9×9 k-mesh for the density and further k-points of its own for the field's response): 57 s on 16 vCPUs (AMD EPYC).", "pydefect, finite-size charge corrections, 27 runs: 2 to 3 s each on 4 vCPUs, summing to 57 s.", "Its runs, timed or not, include those on the perfect crystal, and the semilocal search for the defect's structures."]}}